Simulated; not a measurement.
{"formula": "CaPt2Zn9", "space_group": "I4_1/amd", "property": "optical response and colour of a metal", "method": {"name": "r²SCAN", "program": "dft", "known_error": "In our tests on 21 metals, its reflectance near 633 nm missed the measured one by 4 percentage points in the median, but by 19 to 28 in copper, TiN and AuAl₂, and in an earlier test by 38 in VN."}, "notes": ["The spectrum is that of independent particles, without local fields or spin–orbit coupling. The free electrons' damping isn't calculated, but taken as 0.1 eV. The transitions between bands are smeared by 0.1 eV, and their lifetimes, which would smooth peaks and dips, are left out.", "A reflectance is a flat surface's at normal incidence, and the colour is that of its mirror reflection in daylight. They and ε are means over polarisations. The film is free-standing and has that mean ε, and the sunlight is AM1.5G. The sphere is far smaller than the wavelength, and a value for a range is a mean over photon energy.", "The lowest plasmon is taken as the first energy at which ε₁ rises through zero with an ε₂ under 2, or under 5 if that zero is sharp. The strongest peak of energy loss can lie far higher. Over 8 eV ε₁ often grazes zero, so the plasmon can be many eV wide, and another zero could have counted. Its energy hasn't been tested against measurement."], "structure": {"origin_choice": 2, "cell": {"a": 10.508, "c": 6.899}, "sites": [["Ca", "4a", 0, 0.75, 0.125], ["Pt", "8d", 0, 0, 0.5], ["Zn", "4b", 0, 0.25, 0.375], ["Zn", "32i", 0.1219, 0.041, 0.1795]], "relaxed_in": "r²SCAN", "starting_structure": "a calculated one from the Alexandria database"}, "values": {"unscreened_plasma_energy_of_free_electrons_eV": 3.81, "least_unscreened_plasma_energy_over_polarisations_eV": 3.72, "polarisation_of_plasmon_and_onset": "none, as they are those of the mean ε", "lowest_plasmon_eV": 12.51, "interband_onset_eV": null, "reflectance_percent": {"450 nm": 57, "550 nm": 65, "633 nm": 70, "650 nm": 71}, "permittivity_at_633_nm": {"ε1": -13, "ε2": 19}, "interband_ε2": {"0.5 eV": 143, "0.75 eV": 82, "1 eV": 49, "1.25 eV": 28, "1.5 eV": 22, "2 eV": 18, "3 eV": 12, "5 eV": 4.6}, "plasmonic_quality_−ε1/ε2_at_633_nm": 0.69, "colour_CIELAB": {"L*": 84, "a*": 3, "b*": 7, "C*": 8}, "sunlight_absorbed_by_an_opaque_piece_percent": 30, "daylight_through_a_10_nm_film_percent": 26, "width_of_hyperbolic_range_eV": 0.0, "absorption_of_a_small_sphere_in_water_um2_per_um3": {"400 to 700 nm": 17, "700 to 1350 nm": 3.5}, "mean_interband_ε2_from_800_to_2500_nm": 57}, "ground_state": {"method": "r²SCAN", "program": "dft", "energy_above_hull_meV_per_atom": 10, "magnetic_order": "none"}, "notes_on_the_results": {"notes": ["The free electrons' plasma energy is 3.81 eV (3.7 across c and 4.0 along c). With the transitions between bands, the lowest plasmon lies at 12.51 eV, where the mean ε₁ rises through zero and ε₂, with the free electrons' part, is 1.2.", "The mean ε₂ of the transitions between bands is already over 1 at 0.3 eV, the lowest energy that is looked at, so no onset is given. A clear window, in which it stays under 1 just above the plasmon, is looked for only where the plasmon lies under 5 eV.", "At 633 nm, depending on the polarisation, it reflects 71% across c and 69% along c, a contrast of 3 points by the unrounded values.", "The absorption of a small sphere of it in water has no strong, clear peak between 0.5 and 5 eV, but rises to 117 μm² per μm³ by 5 eV. The sphere's plasmon needs ε₁ near −3.5 and a small ε₂.", "From 1.43 eV to 1.66 eV, ε₁ is negative for one polarisation and positive for another. But to count as hyperbolic it has to be larger in size than ε₂ in both, and no such range is 0.05 eV wide. Within that stretch it comes nearest at 1.52 eV, where ε is −24 + 21i across c and 5.1 + 27i along c."]}, "run_times": {"this_property": ["r²SCAN single point with independent-particle optics (24 atoms, 160 k-points, 80-point k-mesh for the optics, 300 bands, k·p interpolation between the k-points): 5.2 min on 4 vCPUs (Intel Xeon)."]}}